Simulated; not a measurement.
{"formula": "CeC2", "space_group": "I4/mmm", "property": "an error bar on a formation energy", "method": {"name": "BEEF-vdW's ensemble, starting from the crystal as relaxed in r²SCAN", "program": "VASP 6.6.1", "settings": {"compare": "elements"}, "run_in": "BEEF-vdW", "as_run": ["Energies in BEEF-vdW, by VASP. Each spread is one standard deviation over its ensemble of functionals, with the structures and densities held.", "The crystal was relaxed again in BEEF-vdW, from its ground state's magnetic order, and its volume grew by 1.8%."], "by_quantity": ["formation energy: BEEF-vdW, with its ensemble's spread"], "in_general": "The crystal, its elements and competing phases are relaxed in BEEF-vdW, which has an ensemble of variants (Wellendorff et al., 2012). All variants are GGAs with the same dispersion, so their spread misses shared errors. Of our 124 nonmagnetic compounds, 65% had a measured enthalpy within one spread. BEEF-vdW's formation enthalpies averaged 0.18 eV per atom too shallow for insulators, 0.12 for carbides, nitrides and borides, and about right for intermetallics. VASP gives the energies, their parts, forces and stresses, and ASE makes the ensemble's members from the parts. Our own scripts step the structures to their minima, take differences between phases, and work out the members' spread and shares."}, "notes": ["Energies in BEEF-vdW, by VASP. Each spread is one standard deviation over its ensemble of functionals, with the structures and densities held.", "It wasn't set against any competing phase.", "All the ensemble's functionals are GGAs, so its spread leaves out what a U or exact exchange would do to d or f electrons with moments. Our 124 test compounds had no moments."], "values": {"formation_energy_in_BEEF-vdW_in_eV_per_atom": -0.224, "spread_of_the_formation_energy_over_BEEF-vdW's_ensemble_in_eV_per_atom": 0.147}, "structure": {"cell": {"a": 3.812, "c": 6.394}, "sites": [["Ce", "2a", 0, 0, 0], ["C", "4e", 0, 0, 0.3984]], "relaxed_in": "r²SCAN", "starting_structure": "a measured one from the Crystallography Open Database"}, "notes_on_the_results": {"notes": ["The crystal was relaxed again in BEEF-vdW, from its ground state's magnetic order, and its volume grew by 1.8%.", "Formation energy: −0.224 eV per atom, with a spread of 0.147, from fcc Ce (space group Fm-3m) and graphite (space group P6_3/mmc)."], "on_the_method": {"uncertainty_of_the_calculation": {"formation energy": "0.15 eV per atom"}}}, "run_times": {"this_calculation": ["VASP, BEEF-vdW single point, 2 runs (6 atoms, spin-polarised): 27 s (75 k-points, light settings) and 69 s (486 k-points) on 16 vCPUs (Intel Xeon).", "The learned potential PET-OMat, finite-difference Hessian to precondition DFT's relaxation (6 atoms): 11 s on 4 vCPUs (AMD EPYC).", "VASP, BEEF-vdW relaxation (6 atoms, 192 k-points, spin-polarised, 3 steps): 1.7 min on 16 vCPUs (Intel Xeon).", "VASP, BEEF-vdW single point with its error ensemble, 3 runs: from 17 s (1 atom, 16×16×16 k-mesh) to 96 s (6 atoms, 486 k-points, spin-polarised) on 16 vCPUs (AMD EPYC), summing to 2.4 min.", "Together these used 93 vCPU-minutes."]}}